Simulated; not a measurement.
{"formula": "Ba2YTiO6", "space_group": "Fm-3m", "property": "electric field gradients and quadrupole couplings", "method": {"name": "r²SCAN", "program": "dft", "known_error": "In our tests on 74 crystals, none a known magnet or with a U, 83 quadrupole couplings lay typically 10% from the measured ones, but small ones can be far off, and in four salts with nearly degenerate d orbitals Fe's Mössbauer splittings were mostly 1.6 to 3 times too large."}, "notes": ["The gradients are for atoms at rest. Vzz is the tensor's principal value of largest size. A coupling is the size of eQVzz/h, for the isotope's tabulated quadrupole moment Q (Stone, IAEA, INDC(NDS)-0833, 2021).", "The gradients are those of the magnetic state, whose order, uneven filling of the orbitals or slight distortion can give a site a gradient or an asymmetry that the structure's symmetry forbids. Where it makes a site's atoms differ, the largest is given. An NQR line leaves out the hyperfine field of that order, which would split it.", "The remaining notes are on the crystal's structure and ground state.", "r²SCAN can give a metal moments that are too large, or that the real one lacks, and can choose the wrong order."], "caution": "The crystal's structure or ground state is in some doubt; see the notes after the results.", "values": {"sites": {"Ba": {"Vzz_1e21_V_per_m2": 0.0}, "Y": {"Vzz_1e21_V_per_m2": 0.0}, "Ti": {"Vzz_1e21_V_per_m2": 0.0}, "O": {"Vzz_1e21_V_per_m2": -2.75, "asymmetry": 0.0, "Vzz_axis": "along ⟨100⟩ (towards a neighbouring Ti)", "isotope": "17O", "quadrupole_coupling_size_MHz": 1.7, "highest_NQR_line_MHz": 0.51}}}, "structure": {"cell": {"a": 8.39}, "sites": [["Ba", "8c", 0.25, 0.25, 0.25], ["Y", "4a", 0, 0, 0], ["Ti", "4b", 0.5, 0.5, 0.5], ["O", "24e", 0.2659, 0, 0]], "relaxed_in": "r²SCAN", "starting_structure": "a calculated one from the Alexandria database"}, "ground_state": {"method": "r²SCAN", "program": "dft", "energy_above_hull_meV_per_atom": 74, "magnetic_order": "ferromagnetic"}, "notes_on_the_results": {"notes": ["Among the atoms of O, Vzz lies along 3 different directions.", "By Löwdin's projections, O's p orbital along the axis of Vzz holds 1.67 electrons, and the two across it 1.63 each on average. These counts move charge from anions to cations, so they compare only between sites with like neighbours, and to about 0.03 electron. In our tests an imbalance of under 0.2 electron followed the gradient poorly.", "The remaining notes are on the crystal's structure and ground state.", "The crystal's carriers and moments are those of holes in its anions' p bands. A functional without exact exchange spreads such holes too far, and so can a hybrid on the same symmetric structure. A real crystal would probably trap them, on single anions or in bonds between two, and not be a magnetic metal."]}, "run_times": {"this_property": ["r²SCAN single point with electric field gradients, 2 runs (10 atoms, spin-polarised): 14 s (11×11×11 k-mesh) and 19 s (14×14×14 k-mesh) on 16 vCPUs (AMD EPYC).", "r²SCAN single point (10 atoms, 9×9×9 k-mesh, spin-polarised): 31 s on 4 vCPUs (AMD EPYC).", "Together these used 11 vCPU-minutes."]}}